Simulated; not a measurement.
{"material": "amorphous SiO₂/largely crystalline HfO₂ with an oxide layer of 75% B and 25% Sm", "family": "dipole layers between amorphous silica and largely crystalline hafnia", "design": {"dopant": "Sm", "codopant": "B", "share": 75}, "added_cations_1e14_per_cm2": {"B": 5.44, "Sm": 1.81}, "method": "Learned potentials made this structure. NEP89 quenched the two films, and PET-MAD relaxed them, and then, with every mass set to 25 u, melted the middle of the stack at 5000 K, held it at 3200 K for 4.5 ps, cooled it to 1400 K in 9 ps and then to 100 K, and relaxed it. r²SCAN in our DFT code at 500 eV (PAW, Γ point, dipole correction) then relaxed it for up to 12 steps, towards 0.12 eV/Å. Atoms tagged 0 stayed where the potentials put them, and those tagged 2 moved as one body. The undoped stacks' and crystalline oxides' values were calculated beforehand in our DFT code, with the same PAW files. A threshold shift is the vacuum step of a blank, which is the same stack with a layer of HfO₂, less this stack's. The learned potential is poor for open 4f shells, so it melted Y in place of Sm, and only the DFT relaxation tells the two apart. There Sm is trivalent, with its 4f electrons held in the core, so their levels are left out of the gap.", "check_against_measurements": "This method missed its check: for six elements, differences between mean shifts were 0.32 V off, where 0.25 was allowed and predicting no change gives 0.44. That supports a large change's direction, and not its size. The other quantities are unchecked. No measured shift was compared for B. No measured shift was compared for Sm.", "limits": "There is no silicon channel, gate metal or fixed charge, and the layer was put at the interface by hand. The potentials have no explicit long-range electrostatics. PET-MAD's energies favour large dipoles more than r²SCAN's do, so it probably exaggerates differences between layers. The slab's free faces can set its gap. The melt's height is fixed by an assumed volume for each oxide, which the added thickness mostly repeats.", "note": "This is one small glass. Its step scatters from glass to glass by 0.6 to 1.2 V, depending on the layer, so only the mean of many is a prediction. A state's shares are as our DFT code divides it among the atoms, and another division would give other shares.", "caution": "Some of these results are doubtful; see the notes after them.", "zero_of_the_shifts": "The blank only adds HfO₂ to HfO₂, which should shift nothing, yet its vacuum step lies 0.26 ± 0.05 V from that of the stack with no layer, for an unknown cause. So the zero of these shifts is unsure by about that much, and those from the blank were mostly more negative than the measured ones. This layer's mean shift is negative from the blank and positive from the stack with no layer, so the calculation doesn't show which way it moves a threshold.", "threshold_shift_of_all_cells_V": {"mean": -0.208, "standard_error": 0.078, "cells": 127, "mean_from_the_stack_with_no_layer": 0.052}, "r2SCAN": {"vacuum_step_hafnia_less_silica_eV": -2.606, "slab_gap_eV": 3.064, "highest_filled_state_shares": {"O": 0.94, "Si": 0.05, "Hf": 0.0, "B": 0.01, "Sm": 0.0}, "lowest_empty_state_shares": {"O": 0.39, "Si": 0.0, "Hf": 0.59, "B": 0.01, "Sm": 0.01}, "threshold_shift_V": 1.721, "largest_force_left_eV_per_angstrom": 0.279, "dopants": {"B": {"effective_coordination_number": 3.02, "oxygen_bond_angstrom": 1.386, "share_of_its_oxygens_on_Si": 0.12, "share_of_its_oxygens_on_Hf": 0.62}, "Sm": {"effective_coordination_number": 5.1, "oxygen_bond_angstrom": 2.275, "share_of_its_oxygens_on_Si": 0.0, "share_of_its_oxygens_on_Hf": 0.8}}, "Si_O_Si_bridges": 46, "oxygens_on_one_Si": 5, "O_O_bonds": 0}, "structure_from_the_learned_potentials": {"cell_angstrom": [10.5, 10.5, 29.0], "elements": "O Si O O O O Si O O O Si O O Si O O Si Si Si O O Si O O O Si Si O Si O O O Si O O Si Si O O Si O Si O Si O O O O Si Si O O Si O O Si O O Si O O O O O O O Si O O O Si O O O Hf O O O O O Hf O O Hf O O Hf O O O Hf O O O Hf O O O Hf O Hf O O O O O O O O O O O Hf O O Hf Hf Hf O O Hf O O Hf Hf Hf Hf Hf Hf Hf O O O Hf Hf Hf O O O O O O Hf O O O B O B O O O B Sm Sm O O B O O B O B O", "tags": "01001000101100110111010010110011010010011000100000010010000101110110111111221222111211221221211221211122211212222211212222212122211111112111121211111111111111111111", "positions_angstrom": [[7.891, 5.193, 6.421], [9.34, 1.795, 10.452], [6.822, 0.282, 8.151], [1.609, 0.13, 8.102], [1.809, 1.524, 10.387], [0.536, 1.276, 5.98], [8.693, 3.921, 7.085], [8.406, 7.182, 8.122], [2.929, 7.23, 16.914], [0.491, 7.145, 8.015], [8.964, 4.622, 10.199], [7.813, 1.809, 9.954], [2.058, 3.404, 5.471], [9.74, 7.282, 9.061], [9.733, 6.059, 10.182], [6.586, 6.892, 11.925], [4.563, 2.6, 8.36], [2.772, 6.395, 14.012], [3.336, 4.9, 11.543], [7.477, 4.759, 10.836], [5.439, 8.671, 7.854], [9.605, 9.387, 11.433], [3.94, 5.146, 5.332], [1.858, 6.798, 5.742], [3.111, 5.443, 10.039], [4.308, 0.776, 6.031], [6.142, 5.644, 10.896], [2.646, 9.131, 11.812], [6.03, 9.64, 9.005], [7.02, 7.79, 5.948], [6.951, 8.765, 10.0], [2.912, 3.378, 11.921], [7.302, 1.797, 8.417], [9.763, 8.655, 9.961], [4.41, 7.724, 5.587], [0.564, 7.515, 6.418], [6.775, 8.518, 11.59], [9.622, 7.086, 5.791], [4.414, 2.258, 5.282], [3.211, 2.007, 11.082], [0.358, 8.977, 12.345], [1.221, 1.483, 8.904], [6.127, 2.892, 8.458], [3.434, 6.524, 6.068], [7.899, 6.955, 14.379], [3.928, 3.719, 7.405], [5.436, 10.142, 5.674], [4.317, 1.161, 7.623], [8.194, 6.815, 6.542], [3.628, 3.622, 5.816], [8.135, 2.38, 7.133], [2.527, 5.902, 12.509], [0.884, 2.815, 6.4], [3.536, 6.479, 7.678], [10.123, 1.479, 9.08], [1.424, 10.497, 6.48], [8.848, 4.271, 8.646], [2.868, 0.084, 5.743], [5.616, 8.594, 6.238], [9.585, 0.532, 11.417], [0.703, 9.109, 6.161], [5.546, 6.041, 9.467], [1.769, 10.093, 15.821], [3.967, 8.004, 10.107], [10.112, 3.799, 6.312], [4.043, 2.632, 9.847], [3.977, 6.638, 9.271], [1.507, 2.741, 7.917], [4.985, 5.01, 11.878], [8.214, 8.952, 12.183], [4.102, 9.631, 11.198], [4.298, 6.931, 14.2], [8.446, 6.32, 17.824], [1.398, 4.029, 18.139], [10.138, 0.657, 22.188], [8.39, 10.041, 21.901], [9.685, 8.753, 16.566], [6.638, 9.719, 23.713], [8.389, 7.318, 21.709], [8.386, 2.068, 21.702], [10.015, 10.113, 18.441], [0.175, 1.151, 14.981], [4.148, 5.113, 17.94], [4.887, 8.572, 23.29], [1.303, 9.198, 18.195], [3.24, 2.021, 16.806], [1.387, 8.573, 23.294], [1.387, 4.795, 21.904], [8.881, 3.526, 17.713], [4.887, 10.042, 21.898], [8.387, 3.319, 23.288], [3.838, 6.109, 20.053], [8.388, 4.793, 21.902], [6.502, 4.207, 14.3], [6.123, 6.092, 14.09], [3.139, 2.026, 23.657], [3.142, 7.278, 23.666], [6.377, 6.304, 20.158], [6.638, 5.906, 22.192], [6.661, 8.812, 16.689], [8.172, 7.17, 19.64], [5.157, 7.967, 19.137], [4.885, 4.794, 21.902], [6.634, 7.278, 23.661], [6.637, 2.027, 23.655], [3.048, 1.087, 19.634], [6.081, 6.45, 16.147], [4.884, 7.319, 21.706], [9.873, 6.163, 19.992], [4.885, 2.068, 21.702], [10.134, 2.025, 23.66], [1.387, 10.043, 21.901], [3.137, 0.657, 22.186], [1.384, 7.321, 21.711], [3.452, 3.748, 19.762], [2.653, 0.265, 17.641], [8.389, 8.571, 23.292], [5.159, 2.491, 19.692], [3.136, 9.719, 23.714], [1.384, 2.07, 21.704], [4.886, 3.319, 23.287], [10.139, 9.718, 23.717], [10.135, 7.276, 23.67], [10.058, 4.98, 18.358], [10.137, 5.909, 22.195], [1.424, 2.486, 19.544], [1.386, 3.321, 23.29], [6.639, 0.656, 22.186], [3.136, 5.909, 22.194], [4.857, 7.709, 17.157], [10.021, 0.786, 20.086], [0.804, 1.313, 17.988], [8.385, 9.018, 19.083], [8.443, 2.367, 19.518], [2.424, 5.234, 16.837], [1.121, 8.148, 16.299], [6.637, 4.467, 23.715], [4.322, 9.706, 17.325], [1.658, 7.463, 14.52], [10.13, 3.453, 19.907], [6.567, 0.93, 20.035], [10.137, 4.466, 23.718], [8.036, 7.504, 16.211], [3.135, 4.467, 23.717], [9.659, 3.335, 10.959], [5.049, 2.913, 15.602], [3.817, 4.984, 19.247], [5.393, 1.847, 17.75], [5.075, 7.001, 20.161], [3.866, 0.769, 11.823], [6.79, 3.508, 19.698], [1.709, 0.03, 13.508], [4.565, 2.26, 16.67], [9.148, 2.083, 16.091], [6.44, 10.35, 18.137], [0.576, 6.163, 16.96], [8.46, 0.916, 17.858], [1.602, 9.549, 12.555], [2.643, 5.037, 14.956], [7.278, 2.154, 15.209], [1.179, 0.313, 14.721], [4.85, 10.304, 9.862], [6.309, 3.068, 15.029], [5.415, 9.173, 12.144]]}, "structure_after_r2SCAN": {"cell_angstrom": [10.5, 10.5, 29.0], "elements": "O Si O O O O Si O O O Si O O Si O O Si Si Si O O Si O O O Si Si O Si O O O Si O O Si Si O O Si O Si O Si O O O O Si Si O O Si O O Si O O Si O O O O O O O Si O O O Si O O O Hf O O O O O Hf O O Hf O O Hf O O O Hf O O O Hf O O O Hf O Hf O O O O O O O O O O O Hf O O Hf Hf Hf O O Hf O O Hf Hf Hf Hf Hf Hf Hf O O O Hf Hf Hf O O O O O O Hf O O O B O B O O O B Sm Sm O O B O O B O B O", "tags": "01001000101100110111010010110011010010011000100000010010000101110110111111221222111211221221211221211122211212222211212222212122211111112111121211111111111111111111", "positions_angstrom": [[7.891, 5.193, 6.421], [9.334, 1.781, 10.451], [6.822, 0.282, 8.151], [1.609, 0.13, 8.102], [1.802, 1.546, 10.39], [0.536, 1.276, 5.98], [8.693, 3.921, 7.085], [8.406, 7.182, 8.122], [2.753, 6.497, 16.975], [0.491, 7.145, 8.015], [9.003, 4.614, 10.192], [7.81, 1.816, 9.956], [2.058, 3.404, 5.471], [9.74, 7.282, 9.061], [9.76, 6.054, 10.178], [6.57, 6.882, 11.894], [4.563, 2.6, 8.36], [2.731, 6.086, 14.081], [3.414, 4.836, 11.511], [7.522, 4.757, 10.849], [5.439, 8.671, 7.854], [9.575, 9.374, 11.451], [3.94, 5.146, 5.332], [1.858, 6.798, 5.742], [3.174, 5.389, 10.026], [4.308, 0.776, 6.031], [6.199, 5.652, 10.854], [2.562, 9.118, 11.65], [6.03, 9.64, 9.005], [7.02, 7.79, 5.948], [6.948, 8.788, 10.024], [2.962, 3.345, 11.942], [7.302, 1.797, 8.417], [9.739, 8.646, 9.983], [4.41, 7.724, 5.587], [0.564, 7.515, 6.418], [6.745, 8.506, 11.605], [9.622, 7.086, 5.791], [4.414, 2.258, 5.282], [3.218, 1.971, 11.078], [0.315, 8.984, 12.391], [1.221, 1.483, 8.904], [6.127, 2.892, 8.458], [3.434, 6.524, 6.068], [7.872, 6.14, 14.29], [3.928, 3.719, 7.405], [5.436, 10.142, 5.674], [4.317, 1.161, 7.623], [8.194, 6.815, 6.542], [3.628, 3.622, 5.816], [8.135, 2.38, 7.133], [2.715, 5.894, 12.505], [0.884, 2.815, 6.4], [3.536, 6.479, 7.678], [10.122, 1.455, 9.089], [1.424, 10.497, 6.48], [8.848, 4.271, 8.646], [2.868, 0.084, 5.743], [5.616, 8.594, 6.238], [9.546, 0.522, 11.439], [0.703, 9.109, 6.161], [5.578, 6.002, 9.431], [1.563, 9.468, 15.953], [4.009, 7.948, 10.118], [10.112, 3.799, 6.312], [4.057, 2.614, 9.858], [4.009, 6.61, 9.249], [1.507, 2.741, 7.917], [5.071, 4.957, 11.875], [8.186, 8.931, 12.224], [4.076, 9.585, 11.161], [4.246, 6.602, 14.575], [8.34, 5.637, 17.742], [1.306, 3.423, 18.086], [10.019, 0.019, 22.094], [8.271, 9.402, 21.807], [9.539, 8.062, 16.564], [6.519, 9.08, 23.619], [8.27, 6.679, 21.615], [8.267, 1.429, 21.608], [9.848, 9.478, 18.351], [0.04, 0.494, 14.972], [4.017, 4.347, 17.809], [4.768, 7.933, 23.196], [1.15, 8.509, 18.254], [3.028, 1.343, 16.878], [1.268, 7.935, 23.2], [1.267, 4.156, 21.81], [8.773, 2.845, 17.603], [4.768, 9.403, 21.804], [8.268, 2.68, 23.194], [3.758, 5.464, 19.898], [8.269, 4.154, 21.807], [6.073, 3.626, 14.176], [6.017, 5.527, 13.994], [3.02, 1.388, 23.563], [3.023, 6.639, 23.572], [6.266, 5.633, 20.052], [6.518, 5.268, 22.098], [6.538, 8.149, 16.381], [8.057, 6.48, 19.544], [5.116, 7.257, 18.882], [4.766, 4.155, 21.808], [6.515, 6.64, 23.567], [6.517, 1.388, 23.561], [2.999, 0.418, 19.667], [6.075, 5.714, 16.074], [4.764, 6.68, 21.612], [9.764, 5.484, 19.901], [4.766, 1.429, 21.607], [10.015, 1.386, 23.566], [1.268, 9.404, 21.807], [3.018, 0.019, 22.092], [1.265, 6.682, 21.617], [3.35, 3.103, 19.714], [2.528, -0.448, 17.733], [8.27, 7.932, 23.198], [5.072, 1.833, 19.602], [3.017, 9.081, 23.62], [1.265, 1.431, 21.61], [4.767, 2.68, 23.193], [10.02, 9.079, 23.623], [10.016, 6.637, 23.576], [9.937, 4.3, 18.261], [10.018, 5.27, 22.101], [1.397, 1.922, 19.486], [1.266, 2.682, 23.196], [6.52, 0.017, 22.092], [3.017, 5.27, 22.1], [4.703, 7.046, 16.765], [9.726, 0.053, 20.019], [0.736, 0.64, 18.097], [8.225, 8.321, 18.988], [8.342, 1.673, 19.411], [2.305, 4.544, 16.702], [0.973, 7.485, 16.388], [6.517, 3.828, 23.621], [4.15, 8.999, 17.193], [1.562, 7.075, 14.552], [10.038, 2.759, 19.806], [6.464, 0.298, 19.966], [10.018, 3.827, 23.623], [7.935, 6.796, 16.109], [3.016, 3.828, 23.623], [9.682, 3.32, 10.959], [4.72, 2.323, 15.587], [3.71, 4.317, 19.123], [5.244, 1.157, 17.66], [4.989, 6.328, 19.932], [3.837, 0.718, 11.821], [6.698, 2.844, 19.59], [1.918, -0.4, 13.72], [4.344, 1.598, 16.66], [8.81, 1.453, 15.836], [6.252, 9.53, 18.098], [0.422, 5.44, 16.795], [8.314, 0.248, 17.731], [1.618, 9.42, 12.564], [2.562, 4.614, 14.794], [6.874, 1.532, 14.952], [1.132, -0.265, 14.832], [4.822, 10.278, 9.846], [5.915, 2.461, 14.891], [5.366, 9.135, 12.148]]}, "notes_on_the_results": {"known_limit": "Where our DFT code holds a lanthanide's 4f shell in the core, it uses pslibrary's PAW files with an added f projector. That projector was set by agreement with VASP, so a repeat in VASP isn't wholly independent. "}, "run_times": ["melt and quench of 2 cells with the learned potential PET-MAD, 64 runs (164 atoms): 2,184 to 7,458 s each on 4 vCPUs (AMD EPYC, Intel Xeon).", "r²SCAN relaxation in our DFT code, 128 runs (164 atoms): 127 to 865 s each on 16 vCPUs (AMD EPYC, Intel Xeon).", "HSE06 single point in our DFT code, 4 runs (164 atoms): 640 to 742 s each on 16 vCPUs (AMD EPYC, Intel Xeon)."]}